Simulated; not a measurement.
{"formula": "Y2FeRuO7", "space_group": "Imma", "property": "magnetic ground state among collinear orders", "method": {"name": "r²SCAN+U (U = 2.5 eV on Fe)", "program": "dft", "known_error": "On oxides and halides with a U in our tests, it told rightly whether a magnet has a net moment or is an antiferromagnet in 158 of 184, missed measured ordered moments by 0.3 μB on average, and gave an order to 10 of 11 that really have none. Its competing phases and elements may have used one too. Put on one zero, their energies agreed within 0.13 meV per atom in nine of ten, but about one magnetic run in fifty ended in another state."}, "notes": ["The moments are spins alone, and a site's is that within a sphere whose radius is about 0.4 of its atom's shortest bond. That holds only a third to three quarters of a 4d or 5d ion's spin.", "A label such as O2 counts that element's sites, in the structure's order."], "caution": "Some of these results are doubtful; see the notes after them.", "structure": {"cell": {"a": 7.118, "b": 7.208, "c": 10.143}, "sites": [["Y", "4a", 0, 0, 0], ["Y", "4c", 0.25, 0.25, 0.25], ["Fe", "4d", 0.25, 0.25, 0.75], ["Ru", "4b", 0, 0, 0.5], ["O", "4e", 0, 0.25, 0.1264], ["O", "4e", 0, 0.25, 0.4199], ["O", "4e", 0, 0.25, 0.84], ["O", "16j", 0.2019, 0.0368, 0.625]], "relaxed_in": "r²SCAN+U (U = 2.5 eV on Fe)", "starting_structure": "a guess, made by putting other elements into another crystal's structure, and relaxing or resizing it with learned potentials"}, "values": {"magnetic_order": "ferrimagnetic", "kind_of_order_is_decided_in_this_method": true, "net_moment_μB_per_formula_unit": 2.0, "magnetisation_T": 0.18, "site_moments_μB": {"Fe": 3.95, "Ru": -1.53, "O2": -0.09, "O3": 0.17, "O4": -0.05}, "list_of_orders": [{"order": "the ground state's order (spins opposed in none of the Fe–Fe pairs at 3.57 Å, all of the Fe–Ru pairs at 3.59 Å, none of the Ru–Ru pairs at 3.61 Å and none at 6.22 Å)", "energy_meV_per_magnetic_atom": -144}, {"order": "spins opposed in half of the Fe–Fe pairs at 3.57 Å, 3/4 of the Fe–Ru pairs at 3.59 Å, half of the Ru–Ru pairs at 3.61 Å and half at 6.22 Å", "energy_meV_per_magnetic_atom": -127}, {"order": "spins opposed in all of the Fe–Fe pairs at 3.57 Å, half of the Fe–Ru pairs at 3.59 Å, all of the Ru–Ru pairs at 3.61 Å and none at 6.22 Å", "energy_meV_per_magnetic_atom": -113}, {"order": "parallel spins", "energy_meV_per_magnetic_atom": 0}]}, "ground_state": {"method": "r²SCAN+U", "program": "dft", "energy_above_hull_meV_per_atom": 0}, "notes_on_the_results": {"notes": ["By their coarse meshes of k-points, the list's energies can be several meV off.", "Spins are parallel out to 3.56 Å, and opposed in all of the Fe–Ru pairs at 3.58 Å and in none of the Ru–Ru pairs at 3.60 Å.", "This is the lowest state found from 12 collinear starts. The list's distances and energies, per Fe or Ru atom, are from rougher runs with fewer k-points, on the structure relaxed from parallel spins. With the two compared states relaxed and with the full k-points, this state lies 150 meV per Fe or Ru atom below parallel spins. The list leaves out further states, from −113 up.", "The electrons with a U may settle in several states, and this is the lowest that a search found in this cell.", "It is a half-metal, with its gap in the minority spin.", "The crystal comes out as a metal with its U, which suits insulators: a U favours moments, and an order of charges or orbitals that would open a gap can be missed.", "The ground state leaves out spin–orbit coupling, which is strong on Ru, and can change or remove the moments, and with them the order and any gap."]}}